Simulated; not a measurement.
{"formula": "C18H20CuN2O10S2", "space_group": "P-1", "property": "refractive index and optical absorption", "method": {"name": "r²SCAN+rVV10 by independent particles, moved to HSE06's gap, without excitons, local fields, phonons or spin–orbit coupling", "program": "dft", "known_error": "We have no test on magnets, and in our tests on 54 other crystals with direct gaps over 1.2 eV, it missed the refractive index measured below the gap by 3% on average."}, "notes": ["In a magnet one shift for all transitions is crude, and those within an ion's own shell, which colour many such crystals, are missing. Local fields, which are strong in a molecule or a molecular ion, would lower the index most along its bonds, and can halve the birefringence, though they hardly changed a carbonate's.", "The onsets share the error of HSE06's gap. In our tests on nine magnetic oxides of copper, HSE06's gap was always wider than the measured one, by 1.4 eV on average.", "Coordinates of k are in the reciprocal axes of the conventional cell.", "The remaining notes are on the crystal's structure and ground state.", "r²SCAN binds monovalent Cu in oxides too weakly against divalent Cu and the metal, by about 0.1 eV for each Cu atom in our test against measurement. So it makes Cu₂O unstable against CuO and Cu, though the real one is stable.", "Without a U, the gap in r²SCAN+rVV10 of a compound with moments on an open d shell can be several times too narrow.", "r²SCAN+rVV10 can choose the wrong magnetic order, or give one to a crystal that really has none."], "caution": "The crystal's structure or ground state is in some doubt; see the notes after the results.", "structure": {"cell": {"a": 6.712, "b": 7.114, "c": 11.715, "alpha": 104.28, "beta": 90.98, "gamma": 110.03}, "sites": [["N", "2i", 0.2641, 0.1545, 0.9462], ["H", "2i", 0.0286, 0.2128, 0.4201], ["H", "2i", 0.0813, 0.6588, 0.8087], ["H", "2i", 0.1315, 0.7742, 0.4601], ["H", "2i", 0.2276, 0.9862, 0.5926], ["H", "2i", 0.2041, 0.6265, 0.0098], ["H", "2i", 0.3538, 0.3506, 0.7119], ["H", "2i", 0.3943, 0.2991, 0.3785], ["H", "2i", 0.4209, 0.0571, 0.376], ["H", "2i", 0.4827, 0.1753, 0.0793], ["H", "2i", 0.4949, 0.2656, 0.5121], ["Cu", "1a", 0, 0, 0], ["C", "2i", 0.0052, 0.8741, 0.2012], ["C", "2i", 0.1335, 0.8218, 0.5561], ["C", "2i", 0.2269, 0.2018, 0.8459], ["C", "2i", 0.2211, 0.5053, 0.2144], ["C", "2i", 0.3641, 0.6743, 0.0526], ["C", "2i", 0.3905, 0.3123, 0.7917], ["C", "2i", 0.4006, 0.625, 0.1569], ["C", "2i", 0.4634, 0.2149, 0.9971], ["C", "2i", 0.4871, 0.2246, 0.4156], ["O", "2i", 0.0572, 0.8314, 0.2897], ["O", "2i", 0.0414, 0.4087, 0.1437], ["O", "2i", 0.1344, 0.9816, 0.1412], ["O", "2i", 0.2648, 0.7623, 0.7543], ["O", "2i", 0.2449, 0.499, 0.3167], ["S", "2i", 0.2467, 0.6728, 0.6198]], "relaxed_in": "r²SCAN+rVV10", "starting_structure": "a measured one from the Crystallography Open Database"}, "values": {"refractive_index_at_long_wavelengths": 1.72, "electronic_permittivity": 2.97, "refractive_index_at_589_nm": 1.76, "refractive_index_at_589_nm_by_polarisation": {"at 31° from b": 1.52, "nearly perpendicular to the bc plane": 1.83, "at 17° from c": 1.89}, "birefringence_at_long_wavelengths": 0.338, "birefringence_at_589_nm": 0.37, "abbe_number": 30, "onset_of_direct_absorption_at_1_per_μm_eV": 4.19, "onset_above_band_gap_eV": 0.62, "onset_of_direct_absorption_at_10_per_μm_eV": 4.58, "direct_absorption_at_589_nm_per_μm": 0, "efficiency_of_an_ideal_solar_cell_0.5_μm_thick_by_direct_absorption_percent": 0.1}, "ground_state": {"method": "r²SCAN+rVV10", "program": "dft", "energy_above_hull_meV_per_atom": 219, "magnetic_order": "ferromagnetic", "kind_of_order_is_decided_in_this_method": false}, "notes_on_the_results": {"notes": ["Every transition is moved up by 1.58 eV, which makes the least direct gap 3.59 eV, as in HSE06. That is also its band gap, to within 0.02 eV.", "The transition across r²SCAN+rVV10's least direct gap, at a point near k = (0.59, −0.36, 0.25), is forbidden or nearly so: its Kane energy 2|p|²/m is under 0.01 eV. The first transition at that point whose mean Kane energy is 1 eV or more lies 1.84 eV higher.", "Direct absorption that is under 1 per μm, but can still matter in a thick piece, begins at the least direct gap of 3.59 eV.", "Some polarisation reaches 1 per μm at 4.15 eV, and at 4.74 eV all of them do, a spread of 0.59 eV. The first polarisation lies at 17° from c and the last at 40° from a, 77° apart. In between, the strongest absorption falls back to 1.3 per μm, at 4.30 eV.", "Up to 11 eV, the mean ε₂, smoothed by 0.1 eV, has 6 peaks, of which the lowest in energy and the most prominent are 0.80 at 4.6 eV, 2.8 at 5.6 eV, 3.1 at 6.5 eV and 1.8 at 7.8 eV.", "The remaining notes are on the crystal's structure and ground state.", "Its volume ends 8% smaller than in the measured structure from which it began. The calculation leaves out thermal and zero-point expansion.", "The magnetic order is undecided, since the lowest states are too close to rank with confidence."]}, "run_times": {"this_property": ["HSE06 single point with band energies (53 atoms, 18 k-points, bands at 8 k-points, spin-polarised): 71 s on 32 vCPUs (Intel Xeon).", "r²SCAN+rVV10 single point with independent-particle optics (53 atoms, 108 k-points, 54-point k-mesh for the optics, 222 bands, k·p interpolation between the k-points, spin-polarised): 74 s on 16 vCPUs (AMD EPYC).", "r²SCAN+rVV10 single point with independent-particle optics (53 atoms, 108 k-points, 1 k-point for the optics, 68 empty bands, spin-polarised): 84 s on 16 vCPUs (AMD EPYC).", "Together these used 80 vCPU-minutes."]}}